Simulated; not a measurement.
{"formula": "ZrSi", "space_group": "Pnma", "property": "shifts of the vibrations at Γ with pressure", "method": {"name": "harmonic modes at Γ, from force constants by perturbation theory in r²SCAN, in cells with 2% less and more volume, with the shape and atoms relaxed", "program": "The DFT code, with our own scripts for the modes and their slopes", "known_error": "In our only test on a metal, Sb, the slope was nearly twice the measured one, while in 14 insulators without moments, half of 62 measured slopes, all under 10 cm⁻¹ per GPa, were met within 0.4."}, "notes": ["A Grüneisen parameter is −d ln ν/d ln V, and a slope is that times the frequency over the bulk modulus, both at zero pressure and 0 K.", "In our tests, two codes' Grüneisen parameters differed by up to 0.15 for lines above 170 cm⁻¹, and mostly by up to 0.4 for those from 90 to 150, and none under 90 was compared. For a line near 90 cm⁻¹ that pressure softens fast, they were −5.9 and −4.4.", "In our tests on 20 non-magnetic metals in r²SCAN, 1.5 times the k-points along each axis changed the highest line's Grüneisen parameter by 3% or less in 18, and by 10 and 14% in the other two.", "The k-points can move a metal's low modes far: in our tests a denser mesh raised one by half in one metal, and made a large imaginary one real in another."], "caution": "Some of these results are doubtful; see the notes after them.", "structure": {"cell": {"a": 7.006, "b": 3.794, "c": 5.317}, "sites": [["Zr", "4c", 0.1755, 0.25, 0.125], ["Si", "4c", 0.0428, 0.25, 0.637]], "relaxed_in": "r²SCAN", "starting_structure": "a calculated one from the Materials Project"}, "values": {"highest_mode_slope_cm-1_per_GPa": 5.1, "highest_mode_gruneisen_parameter": 1.91, "least_gruneisen_parameter_of_modes_from_50_cm-1": 1.0, "modes": [{"frequency_cm-1": 150, "symmetry": "Ag", "allowed_in": "Raman", "gruneisen_parameter": 1.7, "slope_cm-1_per_GPa": 1.7, "kinetic_energy_and_motion": "Zr 90%"}, {"frequency_cm-1": 153, "symmetry": "B1g", "allowed_in": "Raman", "gruneisen_parameter": 2.0, "slope_cm-1_per_GPa": 2.1, "kinetic_energy_and_motion": "Zr 90%"}, {"frequency_cm-1": 153, "symmetry": "B3u", "allowed_in": "infrared", "gruneisen_parameter": 1.0, "slope_cm-1_per_GPa": 1.0, "kinetic_energy_and_motion": "Zr 74%, Si 26%"}, {"frequency_cm-1": 174, "symmetry": "B2g", "allowed_in": "Raman", "gruneisen_parameter": 1.88, "slope_cm-1_per_GPa": 2.2, "kinetic_energy_and_motion": "Zr 93%"}, {"frequency_cm-1": 180, "symmetry": "B3g", "allowed_in": "Raman", "gruneisen_parameter": 1.87, "slope_cm-1_per_GPa": 2.3, "kinetic_energy_and_motion": "Zr 100%"}, {"frequency_cm-1": 183, "symmetry": "Au", "allowed_in": "neither Raman nor infrared", "gruneisen_parameter": 1.78, "slope_cm-1_per_GPa": 2.2, "kinetic_energy_and_motion": "Zr 100%"}, {"frequency_cm-1": 186, "symmetry": "B1u", "allowed_in": "infrared", "gruneisen_parameter": 1.68, "slope_cm-1_per_GPa": 2.1, "kinetic_energy_and_motion": "Zr 97%"}, {"frequency_cm-1": 192, "symmetry": "Ag", "allowed_in": "Raman", "gruneisen_parameter": 1.7, "slope_cm-1_per_GPa": 2.2, "kinetic_energy_and_motion": "Zr 92%"}, {"frequency_cm-1": 201, "symmetry": "B2g", "allowed_in": "Raman", "gruneisen_parameter": 1.83, "slope_cm-1_per_GPa": 2.5, "kinetic_energy_and_motion": "Zr 97%"}, {"frequency_cm-1": 282, "symmetry": "Au", "allowed_in": "neither Raman nor infrared", "gruneisen_parameter": 1.46, "slope_cm-1_per_GPa": 2.8, "kinetic_energy_and_motion": "Si 100%"}, {"frequency_cm-1": 294, "symmetry": "B3u", "allowed_in": "infrared", "gruneisen_parameter": 1.72, "slope_cm-1_per_GPa": 3.4, "kinetic_energy_and_motion": "Si 76%, Zr 24%"}, {"frequency_cm-1": 294, "symmetry": "B1u", "allowed_in": "infrared", "gruneisen_parameter": 1.66, "slope_cm-1_per_GPa": 3.3, "kinetic_energy_and_motion": "Si 81%, Zr 19%"}, {"frequency_cm-1": 318, "symmetry": "Ag", "allowed_in": "Raman", "gruneisen_parameter": 1.47, "slope_cm-1_per_GPa": 3.2, "kinetic_energy_and_motion": "Si 85%"}, {"frequency_cm-1": 320, "symmetry": "B2u", "allowed_in": "infrared", "gruneisen_parameter": 1.56, "slope_cm-1_per_GPa": 3.4, "kinetic_energy_and_motion": "Si 76%, Zr 24%"}, {"frequency_cm-1": 337, "symmetry": "B2g", "allowed_in": "Raman", "gruneisen_parameter": 1.15, "slope_cm-1_per_GPa": 2.6, "kinetic_energy_and_motion": "Si 98%"}, {"frequency_cm-1": 348, "symmetry": "B1u", "allowed_in": "infrared", "gruneisen_parameter": 1.3, "slope_cm-1_per_GPa": 3.0, "kinetic_energy_and_motion": "Si 93%"}, {"frequency_cm-1": 348, "symmetry": "B3u", "allowed_in": "infrared", "gruneisen_parameter": 1.56, "slope_cm-1_per_GPa": 3.7, "kinetic_energy_and_motion": "Si 74%, Zr 26%"}, {"frequency_cm-1": 358, "symmetry": "B2g", "allowed_in": "Raman", "gruneisen_parameter": 1.77, "slope_cm-1_per_GPa": 4.3, "kinetic_energy_and_motion": "Si 91%; stretches Si–Si"}, {"frequency_cm-1": 365, "symmetry": "Ag", "allowed_in": "Raman", "gruneisen_parameter": 1.63, "slope_cm-1_per_GPa": 4.0, "kinetic_energy_and_motion": "Si 97%; stretches Si–Si"}, {"frequency_cm-1": 386, "symmetry": "B3g", "allowed_in": "Raman", "gruneisen_parameter": 1.92, "slope_cm-1_per_GPa": 5.0, "kinetic_energy_and_motion": "Si 100%; stretches Si–Si"}, {"frequency_cm-1": 397, "symmetry": "B1g", "allowed_in": "Raman", "gruneisen_parameter": 1.91, "slope_cm-1_per_GPa": 5.1, "kinetic_energy_and_motion": "Si 90%; stretches Si–Si"}], "bulk_modulus_GPa": 148, "percent_change_of_axes_for_1_percent_of_volume": {"a": 0.36, "b": 0.33, "c": 0.31}}, "ground_state": {"method": "r²SCAN", "program": "dft", "energy_above_hull_meV_per_atom": 0, "magnetic_order": "none"}, "notes_on_the_results": {"notes": ["If it's really a metal, free electrons largely hide the infrared lines.", "A separate calculation of its harmonic spectrum, by frozen waves, found no imaginary mode at its own wavevectors."]}, "run_times": {"this_property": ["r²SCAN relaxation in a fixed cell, 6 runs (8 atoms, 630 k-points): from 10 s (2 steps) to 15 s (4 steps) on 16 vCPUs (AMD EPYC), summing to 76 s.", "r²SCAN DFPT Γ-point phonons with their ground state, 3 runs (8 atoms, 630 k-points): 3.8 to 4.1 min each on 16 vCPUs (AMD EPYC), summing to 12 min.", "Together these used 3.5 vCPU-hours."]}}